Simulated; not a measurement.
{"formula": "Zr4Nb3", "space_group": "P2_1/m", "property": "plasma frequency and Fermi velocity", "method": {"name": "r²SCAN", "program": "The DFT code and BoltzTraP2 26.3.1", "known_error": "In our tests on 28 metals, its plasma frequencies missed the measured ones by 13% in the median and were mostly too high, most of all in the magnets Fe and FeSn, at 1.7 and 2.6 times the measured."}, "notes": ["BoltzTraP2 interpolated the bands from 11176 irreducible k-points. The sums over the Fermi surface are at 300 K, without spin–orbit coupling. The plasma frequency is Drude's, unscreened. All electrons are taken to have one mean free path λ, which isn't calculated. Correlations that make electrons heavier are left out."], "values": {"plasma_frequency_eV": 3.16, "rms_fermi_velocity_1e5_m_per_s": 2.42, "resistivity_times_mean_free_path_1e-16_ohm_m2": 13.3, "lowest_plasma_frequency_eV": 2.93, "highest_plasma_frequency_eV": 3.3, "resistivity_times_mean_free_path_along_best_axis_1e-16_ohm_m2": 12.3, "resistivity_times_mean_free_path_along_worst_axis_1e-16_ohm_m2": 15.7}, "structure": {"cell": {"a": 7.544, "b": 4.812, "c": 8.6, "beta": 110.55}, "sites": [["Zr", "2e", 0.0801, 0.25, 0.0951], ["Zr", "2e", 0.3647, 0.25, 0.539], ["Zr", "2e", 0.8193, 0.25, 0.6882], ["Zr", "2e", 0.9156, 0.25, 0.3748], ["Nb", "2e", 0.2558, 0.25, 0.8428], ["Nb", "2e", 0.5008, 0.25, 0.2273], ["Nb", "2e", 0.6368, 0.25, 0.961]], "relaxed_in": "r²SCAN", "starting_structure": "a calculated one from the Open Quantum Materials Database"}, "ground_state": {"method": "r²SCAN", "program": "dft", "energy_above_hull_meV_per_atom": 107, "magnetic_order": "none"}, "notes_on_the_results": {"notes": ["The plasma frequency is 3.30 eV along b, 3.23 at 5° from [10−1] and 2.93 at 13° from [101], with a root mean square of 3.16. On their own k-mesh, these sums have 1.36 states per eV and atom at the Fermi level.", "The resistivity times λ is 12.3 × 10⁻¹⁶ Ω m² at 4° from [10−1], 12.4 along b and 15.7 at 12° from [101], with a harmonic mean of 13.3."]}, "run_times": {"this_property": ["r²SCAN single point with band energies, 25 runs (14 atoms, 168 k-points): from 14 s (bands at 84 k-points) to 92 s (bands at 1,016 k-points) on 16 vCPUs, summing to 18 min.", "BoltzTraP2, band interpolation and Boltzmann transport, 4 runs (14 atoms, 16 bands): from 4 s (84 irreducible k-points) to 11 s (1,470 irreducible k-points) on 4 vCPUs (AMD EPYC), summing to 23 s.", "BoltzTraP2, band interpolation and Boltzmann transport, 2 runs (14 atoms, 16 bands): 1.7 min (3,982 irreducible k-points) and 12 min (11,176 irreducible k-points) on 32 vCPUs (AMD EPYC).", "Together these used 12 vCPU-hours."]}}